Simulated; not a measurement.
{"formula": "Ti2Mo4Sn3C3", "space_group": "C2/c", "property": "orbital make-up of the electronic states", "method": {"name": "r²SCAN, with Löwdin's projections of the states", "program": "our DFT code", "known_error": "In our tests on 61 crystals, our DFT code and VASP agreed within 0.05 eV on a centre and 1 point on a share nine times in ten, but another choice of orbitals often changes a share by 10 to 60% of itself, and typically moves a centre by 0.1 eV, or by 0.3 for an early metal's d and 0.7 for a metal's p."}, "notes": ["Our DFT code projects the states on free atoms' orbitals, made orthogonal by Löwdin's method, and our own script averages over energy, so counts and shares are approximate.", "A shell's centre is the mean energy of the middle 80% of its filled states, over all its element's atoms, and its marks are the means around their 10% and 90% points. Its count includes its share of the bonds, so a formally empty shell has one too.", "Energies are from the Fermi level, and states are counted down to −17 eV. A shell may have gaps between its marks, so its centre is a mean and needn't be a level. Weight in a distant band can pull a mark far out, and the centre too.", "Densities of states are of both spins, and are converged to about 5%, except beside narrow peaks and in dips. Those at the Fermi level are averaged over about 0.1 eV, so beside a steep edge they take in its tail.", "The rest of the states lies in shells that aren't named, such as most elements' outer s, or in no orbital, as between the atoms. Most metals' empty p shells aren't projected on, so their neighbours' counts and shares take in part of that weight.", "These states are calculated without spin–orbit coupling, which would split Sn 5p.", "The remaining notes are on the crystal's structure and ground state.", "r²SCAN puts grey tin, the reference for Sn, about 0.1 eV per atom too far below white tin, the metal (against the real difference in Mehl et al., arXiv:2010.07168). So a metal's formation energy can be about 0.1 eV too high for each Sn atom, as our fit to measured intermetallics also finds, with a wide scatter. That changes its energy above the hull only where elemental Sn is a competing phase."], "values": {"filled_shells": {"Ti 3d": {"electrons_per_atom": 2.9, "centre_eV": -2.82, "lower_mark_eV": -7.1, "upper_mark_eV": -0.5}, "Mo 4d": {"electrons_per_atom": 5.2, "centre_eV": -3.34, "lower_mark_eV": -7.6, "upper_mark_eV": -0.6}, "Sn 5s": {"electrons_per_atom": 1.4, "centre_eV": -8.03, "lower_mark_eV": -10.8, "upper_mark_eV": -3.5}, "Sn 5p": {"electrons_per_atom": 2.7, "centre_eV": -3.9, "lower_mark_eV": null, "upper_mark_eV": -1.4}, "C 2p": {"electrons_per_atom": 3.2, "centre_eV": -4.96, "lower_mark_eV": -6.3, "upper_mark_eV": -3.0}}, "states_at_the_fermi_level_per_eV_per_atom": 0.6, "mean_states_per_eV_per_atom_in_ranges_from_the_fermi_level": {"−1.5 to 0 eV": 0.5, "−0.3 to 0 eV": 0.57, "0 to 0.3 eV": 0.7, "0 to 1.5 eV": 0.7}, "shares_at_the_fermi_level_percent": {"Mo 4d": 61, "Ti 3d": 21, "Sn 5p": 9, "C 2p": 4, "Sn 5s": 1, "the rest": 4}, "states_at_the_fermi_level_per_eV_per_atom_of_its_element": {"Ti 3d": 0.74, "Mo 4d": 1.1, "Sn 5s": 0.035, "Sn 5p": 0.22, "C 2p": 0.097}}, "structure": {"cell": {"a": 9.549, "b": 5.531, "c": 13.791, "beta": 103.32}, "sites": [["Ti", "8f", 0.0571, 0.0842, 0.9156], ["Mo", "8f", 0.1098, 0.4183, 0.0783], ["Mo", "8f", 0.2234, 0.4152, 0.4217], ["Sn", "4e", 0, 0.5716, 0.25], ["Sn", "8f", 0.1724, 0.0892, 0.249], ["C", "4c", 0.25, 0.25, 0], ["C", "8f", 0.0806, 0.2436, 0.4998]], "relaxed_in": "r²SCAN", "starting_structure": "a calculated one from the Open Quantum Materials Database"}, "ground_state": {"method": "r²SCAN", "program": "our DFT code", "energy_above_hull_meV_per_atom": 101, "magnetic_order": "none"}, "notes_on_the_results": {"notes": ["Part of Sn 5p lies far down, among the s bands, which pull its lower mark down to −8.5 eV, so that isn't given as a value.", "Within 1.5 eV of the Fermi level the density of states, per eV and atom and averaged over about 0.1 eV, is highest (0.92) at the upper end of that range. Within 1.5 eV of the Fermi level it is lowest (0.33) at the lower end of that range."]}, "run_times": {"this_property": ["Our DFT code, r²SCAN single point with density of states (24 atoms, 192 k-points, 980-point k-mesh for the density of states): 4.2 min on 16 vCPUs (Intel Xeon)."]}}